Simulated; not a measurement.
{"defect": "a vacancy of N", "place": "1.8 Å into the h-BN from interface 1, monolayer MoS₂ under h-BN", "stack": "h-BN on monolayer MoS₂", "series": ["the N vacancy in a stack of h-BN on monolayer MoS₂, by its depth at interface 1, monolayer MoS₂ under h-BN"], "model": "The clean cell has 330 atoms and is 11.4 × 19.8 Å in the plane. It repeats 6 Å of monolayer MoS₂ and 10 Å of h-BN, with no vacuum. The periodic stack alternates unstrained monolayer MoS₂ with three layers of h-BN, which are turned to fit its cell and compressed by about 0.3%. No bond crosses the van der Waals gaps. Its atoms and its period were relaxed in r²SCAN+rVV10, from one relative shift of the layers.", "method": "Plane-wave PAW DFT in our DFT code, with waves that fade out about a cutoff of 510 eV and end at 561, the one k-point (¼, ¼, ¼) and 0.01 eV of Gaussian smearing. The meta-GGA r²SCAN and the screened hybrid HSE06 each relaxed all the atoms, at a fixed lattice. In this stack r²SCAN has rVV10 and HSE06 has D3(BJ), and the others have no dispersion. In the model that corrects for periodic images, the sheet has its bulk crystal's permittivities over one layer's spacing, and a further 0.6 Å of vacuum, with smoothed edges, parts it from the insulator on each side. That width was fitted to the far atoms' potentials in 58 charged states of such stacks with glasses, and in five with h-BN. The learned potential PET-MAD, which knows no charge, relaxed 66 starts near this site and proposed 18 forms. Rough neutral single points, and then the relaxed states' orbitals, suggested which charges could be stable with the Fermi level between about -0.4 and 3.7 eV on HSE06's scale below. No charge past ±4 was tried, nor past ±2 in a cell that differs from the clean one only by an O atom or an added H. r²SCAN relaxed the likeliest forms, and some that were built by rule, with the charge +1 or 0. In each charge that it held, it also relaxed any new form among the lowest two that another learned potential found from those forms and 32 or more distortions. That search had two rounds, whose starts and forms are counted together, repeats included. The second had more and other distortions, and handed up to twice as many forms to r²SCAN. HSE06 relaxed the lowest of them and further starts, with the charge +1 or 0. Each charge's lowest state was then solved again, in every functional, with a free spin and a search for lower electronic states. A charge counts only if it stays at the defect. Its periodic images are removed by this study's own solution of Komsa and Pasquarello's model, with a Gaussian charge and a fitted dipole between layers of calculated permittivity, lined up at the far atoms. As a check, HSE06 relaxed each state again in a cell of twice the area, without that search. A layer's band edges are calculated apart, in the same functional on a k-mesh, and lined up by the potential at its inner atoms. They are the bulk material's, and lack a thin layer's confinement, though a monolayer's are those of the lone sheet. A crystal's have r²SCAN's shift from spin–orbit coupling, which nothing else has, and a glass's lie in the tails of its bands. No energy has vibrations or temperature.", "known_errors": "Against 10 measured levels of dangling bonds at Si and SiC under SiO₂, HSE06 was 0.58 eV off on average (28% of the gap). That failed our check, as it did no better between like cases than predicting no change. On Si its +1/0 levels were on average 0.31 eV too low (28%), and its 0/−1 levels 0.13 eV too high (12%). On SiC those of a C adatom over a second-layer C, which may not be the measured centre, were 2.01 eV too high (62%). Against 46 measured levels of main-group defects in bulk crystals, placed in the middle of such stacks' channels, HSE06 gave a value for 43, and was 0.13 eV off on average (7% of the gap). That missed our marks, but beat predicting no change between like cases. Against 24 measured levels of transition metals placed likewise, HSE06 was 0.18 eV off on average (13% of the gap). That passed our check. Against 9 measured levels in insulators, which are less surely assigned, HSE06 gave a value for 7, and was 0.54 eV off on average (8% of the insulator's calculated gap), mostly too low. That missed our marks, but beat predicting no change between like cases. Against 36 measured valence offsets at insulators, HSE06 was 0.73 eV off on average (36% of their size), mostly too low. That missed our marks, but beat predicting no change between like cases. HSE06's isotropic hyperfine couplings were a median of 22% from 9 measured ones. That missed our marks, but beat predicting no change between like cases. A 4×4 k-mesh moved r²SCAN's formation energies of seven defects by up to 0.03 eV (about 1%) in a stack on Si that is 12 Å wide, and a Si vacancy's by 0.18 eV (about 5%) in one of 11 Å. The search for forms had one round unless the method says two, and it can miss a lower one, above all in a glass. After one round, a harder search put some charge over 0.1 eV lower in r²SCAN in 18 of 70 random defects, by 0.55 eV on average (19% of those formation energies) and up to 1.3. After two, a third round did so in 8 of 50 others, by 0.47 eV on average (23% of those formation energies) and up to 1.0. A state with fewer than two unpaired electrons had our DFT code's light search for lower electronic states, and its standard one lowered none of 180 such states. In 139 defects, VASP's r²SCAN levels on the same structures differed by 0.02 eV on average (0.8% of the first layer's HSE06 gap).", "notes": ["In HSE06's charge +1 the whole sheet has slid along the film, as only so small a cell allows. That is in its energy.", "In HSE06's charge +1 the atoms that have moved or rebonded reach nearly or right across the cell, so that form may need its own periodic images. ", "None of the other charges that were tried gave HSE06 a deep level in that range. This cell can't show a shallow level.", "The defect may have further levels in its own layer's wider gap, since a charge whose orbital lies in the bands of monolayer MoS₂ can't be kept on it here."], "conventions": "Edges, levels and orbitals count from each functional's own valence edge of monolayer MoS₂, where that layer comes nearest to the defect. A formation energy has the Fermi level there, and exchanges atoms with N₂ molecules. Atoms keep their numbers in the clean stack. The near atoms' places count from the defect's centre, with z across the layers. Each is at its periodic image nearest that, so a bond may cross the cell's edge. An IAO charge is an atom's charge in our DFT code's intrinsic atomic orbitals.", "the_site_in_the_clean_stack_in_HSE06": {"atoms": [{"atom": "N179", "bonds_angstrom": ["B 1.441", "B 1.442", "B 1.442"], "bond_angles_degrees": [119.9, 120.0, 120.1], "iao_charge": -0.46}], "distances_between_its_neighbours_angstrom": [2.5, 2.5, 2.5]}, "band_edges_eV": {"HSE06": {"monolayer MoS₂": {"valence": 0.0, "conduction": 2.12}, "h-BN": {"valence": -0.41, "conduction": 5.12}}, "HISS": {"monolayer MoS₂": {"valence": 0.0, "conduction": 2.14}, "h-BN": {"valence": -0.66, "conduction": 5.58}}, "TASK": {"monolayer MoS₂": {"valence": 0.0, "conduction": 1.76}, "h-BN": {"valence": -0.23, "conduction": 5.65}}, "r²SCAN": {"monolayer MoS₂": {"valence": 0.0, "conduction": 1.73}, "h-BN": {"valence": -0.11, "conduction": 4.62}}, "G₀W₀ from HSE06, in the bulk crystal, on HSE06's scale, with no like correction to the defect's levels": {"known_error": "G₀W₀'s edges aren't shown to be better than the hybrids'.", "h-BN": {"valence": -1.41, "conduction": 5.32}}}, "lowest held charges as the Fermi level rises through the gap of monolayer MoS₂": {"HSE06": ["+1"], "HISS": ["+1"], "TASK": ["+1"], "r²SCAN": ["+1"]}, "charge_states": [{"charge": "+1", "formation_energy_eV": {"HSE06": 5.38, "HISS": 5.42, "r²SCAN": 5.4}, "in_HSE06": {"net_spin_moment_mu_B": 0, "atoms": [{"atom": "B184", "bonds_angstrom": {"N238": 1.412, "N233": 1.413}, "bond_angles_degrees": [121.0], "iao_charge": 0.38, "iao_charge_in_the_clean_stack": 0.45}, {"atom": "B322", "bonds_angstrom": {"N319": 1.41, "N323": 1.412}, "bond_angles_degrees": [120.9], "iao_charge": 0.39, "iao_charge_in_the_clean_stack": 0.45}, {"atom": "B178", "bonds_angstrom": {"N173": 1.411, "N227": 1.414}, "bond_angles_degrees": [120.9], "iao_charge": 0.38, "iao_charge_in_the_clean_stack": 0.45}], "distances_across_the_defect_angstrom": {"B184–B178": 2.46, "B184–B322": 2.47, "B322–B178": 2.47}, "largest_move_of_a_host_atom_angstrom": {"within 5 Å": 1.32, "beyond": 1.31}, "included_correction_for_periodic_images_eV": 0.2, "near_atoms_angstrom": {"B178": [0.82, -0.68, 0.03], "B322": [-1.61, -0.22, 0.03], "B184": [0.01, 1.64, 0.03], "N173": [0.54, -2.07, 0.01], "N227": [2.15, -0.21, 0.01], "N319": [-1.87, -1.61, 0.02], "N233": [1.35, 2.09, 0.02], "B133": [-0.81, -2.59, 0.0], "B232": [2.47, 1.19, 0.0], "N323": [-2.67, 0.71, 0.02], "N238": [-1.07, 2.56, 0.02], "B328": [-2.44, 2.13, 0.01], "B180": [-0.26, 0.25, 3.3], "S77": [-0.22, 0.18, -3.31], "B172": [1.64, -3.04, -0.02], "N183": [0.82, -0.69, 3.28], "B226": [3.27, -1.17, -0.02]}}}], "to_add_to_HSE06's_formation_energies_eV": {"with N from h-BN that is in equilibrium with the element B": -2.71}, "charges_tried_and_not_held": {"HSE06": {"0": "an electron lay in the stack's own empty states, wholly or in part"}, "r²SCAN": {"0": "an electron lay in the stack's own empty states, wholly or in part"}}, "agreement_of_the_functionals": {"formation_energies_of_one_sign": "1 of 1"}, "run_times": ["r²SCAN relaxation in our DFT code (330 atoms): 127 s on 16 vCPUs (AMD EPYC).", "search of the defect's forms with the learned potential PET-MAD, 2 runs (329 atoms): 435 to 575 s each on 16 vCPUs (AMD EPYC).", "r²SCAN single point with a search for lower states in our DFT code (330 atoms): 428 s on 16 vCPUs (AMD EPYC).", "r²SCAN rough single points on the proposed forms in our DFT code, 3 runs (329 atoms): 131 to 316 s each on 16 vCPUs (Intel Xeon).", "r²SCAN relaxation in our DFT code, 5 runs (329 to 330 atoms): 18 to 44 s each on one H100.", "relaxations with a learned potential, and not DFT, 2 runs (329 atoms): 9 to 18 s each on one shared H100.", "r²SCAN single point with a search for lower states in our DFT code (329 atoms): 34 s on one H100.", "HSE06 relaxation in our DFT code (330 atoms): 251 s on 32 vCPUs (AMD EPYC).", "HSE06 single point with a search for lower states in our DFT code (330 atoms): 51 s on one H200.", "HSE06 relaxation in our DFT code, 4 runs (329 to 660 atoms): 26 to 85 s each on one H100.", "HSE06 single point with a search for lower states in our DFT code (329 atoms): 69 s on one H100.", "HISS single point with a search for lower states in our DFT code, 2 runs (329 to 330 atoms): 85 to 100 s each on one H100.", "TASK single point with a search for lower states in our DFT code (329 atoms): 31 s on one H100.", "TASK single point with a search for lower states in our DFT code (330 atoms): 437 s on 16 vCPUs (AMD EPYC)."]}